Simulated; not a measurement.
{"formula": "Y2Zr5Ir3", "space_group": "Cmc2_1", "property": "orbital make-up of the electronic states", "method": {"name": "r²SCAN, with Löwdin's projections of the states", "program": "our DFT code", "known_error": "In our tests on 61 crystals, our DFT code and VASP agreed within 0.05 eV on a centre and 1 point on a share nine times in ten, but another choice of orbitals often changes a share by 10 to 60% of itself, and typically moves a centre by 0.1 eV, or by 0.3 for an early metal's d and 0.7 for a metal's p."}, "notes": ["Our DFT code projects the states on free atoms' orbitals, made orthogonal by Löwdin's method, and our own script averages over energy, so counts and shares are approximate.", "A shell's centre is the mean energy of the middle 80% of its filled states, over all its element's atoms, and its marks are the means around their 10% and 90% points. Its count includes its share of the bonds, so a formally empty shell has one too.", "Energies are from the Fermi level, and states are counted down to −12 eV, or −17 for Y 4d and Zr 4d. A shell may have gaps between its marks, so its centre is a mean and needn't be a level. Weight in a distant band can pull a mark far out, and the centre too.", "Densities of states are of both spins, and are converged to about 5%, except beside narrow peaks and in dips. Those at the Fermi level are averaged over about 0.1 eV, so beside a steep edge they take in its tail.", "The rest of the states lies in shells that aren't named, such as most elements' outer s, or in no orbital, as between the atoms. Most metals' empty p shells aren't projected on, so their neighbours' counts and shares take in part of that weight.", "The d shell of Y is wide enough to take in part of the neighbours' states, so its weight in the filled states and at the Fermi level can be too high.", "These states are calculated without spin–orbit coupling, which would split Ir 5d."], "values": {"filled_shells": {"Y 4d": {"electrons_per_atom": 2.1, "centre_eV": -1.89, "lower_mark_eV": -4.1, "upper_mark_eV": -0.2}, "Zr 4d": {"electrons_per_atom": 3.0, "centre_eV": -2.08, "lower_mark_eV": -4.0, "upper_mark_eV": -0.3}, "Ir 5d": {"electrons_per_atom": 7.9, "centre_eV": -3.18, "lower_mark_eV": -3.9, "upper_mark_eV": -2.1}}, "states_at_the_fermi_level_per_eV_per_atom": 0.96, "mean_states_per_eV_per_atom_in_ranges_from_the_fermi_level": {"−1.5 to 0 eV": 0.8, "−0.3 to 0 eV": 0.9, "0 to 0.3 eV": 0.83, "0 to 1.5 eV": 0.89}, "shares_at_the_fermi_level_percent": {"Zr 4d": 52, "Y 4d": 21, "Ir 5d": 9, "the rest": 18}, "states_at_the_fermi_level_per_eV_per_atom_of_its_element": {"Y 4d": 1.0, "Zr 4d": 1.0, "Ir 5d": 0.28}}, "structure": {"cell": {"a": 4.566, "b": 27.439, "c": 6.993}, "sites": [["Y", "4a", 0, 0.0225, 0], ["Y", "4a", 0, 0.3272, 0.0049], ["Zr", "4a", 0, 0.0973, 0.6374], ["Zr", "4a", 0, 0.2036, 0.2185], ["Zr", "4a", 0, 0.209, 0.7964], ["Zr", "4a", 0, 0.3728, 0.4902], ["Zr", "4a", 0, 0.4469, 0.844], ["Ir", "4a", 0, 0.1036, 0.2475], ["Ir", "4a", 0, 0.2724, 0.5104], ["Ir", "4a", 0, 0.4515, 0.225]], "relaxed_in": "r²SCAN", "starting_structure": "a calculated one from the Alexandria database"}, "ground_state": {"method": "r²SCAN", "program": "our DFT code", "energy_above_hull_meV_per_atom": 38, "magnetic_order": "none"}, "notes_on_the_results": {"notes": ["Within 1.5 eV of the Fermi level the density of states, per eV and atom and averaged over about 0.1 eV, is highest (1.26) at +1.25 eV. Within 1.5 eV of the Fermi level it is lowest (0.40) at −1.40 eV."]}, "run_times": {"this_property": ["Our DFT code, r²SCAN single point with density of states (20 atoms, 320 k-points, 2,250-point k-mesh for the density of states): 8.9 min on 16 vCPUs (AMD EPYC)."]}}